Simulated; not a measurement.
{"formula": "Tb3CuSnS7", "space_group": "P6_3", "property": "point defect", "of": {"defect": "Nd on Tb's site"}, "method": {"name": "r²SCAN supercell at one k-point, searched from several starting structures in PBEsol, corrected for its size, and set against HSE06's band edges, with the 4f electrons of Nd held in the core, as many as Nd³⁺ has", "program": "VASP 6.6.1, with our DFT code for the band edges and the permittivity, and pydefect 0.10.1 for the correction", "known_error": "This sort of defect wasn't checked systematically, but donors' levels deeper than 0.1 eV were 0.4 eV from measured ones on average, and anion vacancies' 0.6 eV; any level at which the 4f shell of Nd gains or loses an electron is missing, and so is any charge that needs one, and localised holes were up to 0.8 eV too deep; formation energies were 0.5 eV off for Schottky and Frenkel pairs, nearly all in halides, and a like calculation of neutral oxygen vacancies was 0.8 eV off."}, "notes": ["Charges from +2 to −2 were calculated, in a supercell of 48 atoms whose images lie 9.8 Å apart. There, at one mean-value k-point, away from Γ, VASP relaxed 18 defect structures with PBEsol, and then, with r²SCAN, the best at each charge that the defect held. A relaxation stops, often at its first step in the second functional, once it is predicted to gain under 4 meV more in the first or 8 meV in the second, and that gain is counted. One that runs out of steps may have up to 50 meV left. The size correction (after Kumagai and Oba) uses a static permittivity of 14.5 to 15.6 by axis.", "The 4f electrons of Nd are held in the core, so any band edge, level or trapping that they would bring is left out.", "The remaining notes are on the crystal's structure and ground state.", "Tb is calculated as trivalent, with its 4f electrons held in the core, so their moment and levels are left out. Its PAW file is pslibrary's, regenerated with an added f projector that was set by agreement with VASP.", "r²SCAN puts Cu's and Ag's filled d levels too high, so such a compound's gap is typically 0.6 to 1.1 eV too narrow, and can close.", "The ground state's values with spin–orbit coupling are our DFT code's without it, plus the changes that VASP finds in r²SCAN, since our DFT code can't add it with our PAW files that hold 4f electrons in the core."], "caution": "Some of these results are doubtful; see the notes after them.", "values": {"host_band_gap_eV": 2.56, "stable_charges": [1, 0], "further_charges_may_be_stable": true, "transition_levels": [{"charges": "+1/0", "above_valence_band_eV": 0.17, "below_conduction_band_eV": 2.4}], "formation_energy_with_fermi_level_at_valence_band_top_eV": {"+2": 0.49, "+1": -0.16, "0": 0.01}, "formation_energy_with_fermi_level_in_mid_gap_eV": 0.01, "growth_for_these_energies": {"favours_the_defect": "most", "chemical_potentials_from_elements_at_0_K_eV": {"Nd": -5.35, "Tb": -5.28}, "in_equilibrium_with": ["solid SnS₂ from the Materials Project", "solid Sn₂S₃ from the Materials Project", "solid Tb₂S₃ from the Materials Project", "solid Cu₃SnS₄ from Alexandria", "solid Nd₃CuSnS₇ from the Materials Project"]}, "unpaired_electrons_outside_4f_shells": {"+1": 1, "0": 0}}, "structure": {"cell": {"a": 9.756, "c": 6.251}, "sites": [["Tb", "6c", 0.1522, 0.3601, 0], ["Cu", "2a", 0, 0, 0.1122], ["Sn", "2b", "1/3", "2/3", 0.4342], ["S", "2b", "1/3", "2/3", 0.815], ["S", "6c", 0.0829, 0.5615, 0.2555], ["S", "6c", 0.1152, 0.2604, 0.5802]], "relaxed_in": "r²SCAN", "starting_structure": "a calculated one from the Materials Project"}, "ground_state": {"method": "r²SCAN", "program": "our DFT code", "energy_above_hull_meV_per_atom": 1, "magnetic_order_without_4f_moments": "none"}, "notes_on_the_results": {"notes": ["Aligned by the mean electrostatic potential, HSE06's valence-band top lies 0.52 eV below r²SCAN's, and its conduction-band bottom 0.17 eV above r²SCAN's, whose gap is 1.88 eV with the supercell's settings. These values leave out spin–orbit coupling, which hardly changes the ground state's gap. The 4f electrons of Tb are held in the core, so any band edge, level or trapping that they would bring is left out. Unless it is said below, a deep level stays put while those edges move, so its depth changes by that edge's shift.", "At the level (+1/0) the hole is localised on a single Cu (one with 3 S neighbours). Its energy is taken from the orbital that it empties, in the distorted cell with that orbital filled, since r²SCAN would spread it out, and moves with the valence-band top from r²SCAN to HSE06. In our tests holes that spread this far over their neighbours came out 0.2 to 0.3 eV too deep in a cell of the usual size.", "At a charge of 0, it has 7 S at 2.78 to 3.19 Å and 1 Cu at 3.16 Å, where Tb had 7 S at 2.73 to 3.15 Å and 1 Cu at 3.13 Å. At a charge of −2, it has 7 S at 2.79 to 3.19 Å and 1 Cu at 3.16 Å, where Tb had 7 S at 2.73 to 3.15 Å and 1 Cu at 3.13 Å. At a charge of +1 the defect has the localised hole. 49% of its orbital is on one Cu, with 27% in all on three S nearby. The Cu's 3 bonds to S, of 2.21 Å, shorten by between 0.01 and 0.04 Å.", "At a charge of +2 it or the atoms near it can rearrange, but the best such structure that was found misses being stable by 0.65 eV where it comes nearest: it has 7 S at 2.79 to 2.94 Å and 1 Cu at 3.09 Å, where Tb had 7 S at 2.73 to 3.15 Å and 1 Cu at 3.13 Å, and lies 0.3 Å off the site, and one S atom has moved 1.4 Å off its site, and two S have formed a bond of 2.13 Å.", "These energies put the crystal 1 meV per atom above its competing phases of other formulas, which is within the functional's error, so it is taken as level with them, which narrows the chemical potentials' range or fixes them.", "The following capture's numbers are only for information, and aren't settled, since the energy of one of its two charges isn't. At a charge of −2 the defect can capture a hole from the valence-band top, which frees 2.08 eV. The atoms then move, by 3.4 amu^½ Å in mass-weighted distance, and give 0.45 eV to phonons, so the emission peaks at 1.62 eV. Of that relaxation, 0.08 eV is the correction for the cell's size, mostly for the ions' polarisation beyond it. The motion and its forces are only those within the cell. By the forces that set off that motion, the phonons' mean energy is 28 meV, and so the Huang–Rhys factor is 16. That makes the band 0.27 eV wide at half its height in the cold, and 0.38 eV at 300 K. The two states' parabolas cross 1.5 eV up, which is the classical barrier to capture without light. Any error in HSE06's gap passes into these energies. This capture is at the level (−1/−2), 2.08 eV above the valence-band top and 0.49 eV below the conduction-band bottom. That isn't among the levels above, since the state at a charge of −1 misses being stable by 0.23 eV where it comes nearest. In that state, with one unpaired electron and 46% of the atoms' spin on one Sn and one S, it has 7 S at 2.79 to 3.19 Å and 1 Cu at 3.16 Å, where Tb had 7 S at 2.73 to 3.15 Å and 1 Cu at 3.13 Å.", "At a charge of −2, but for the move of the conduction-band bottom to HSE06's, electrons are bound hardly more deeply than in the perfect crystal, if at all, and may lie on the host. So that charge isn't counted. The charge −1 misses being stable by 0.23 eV. But its electron is taken to move with the conduction-band bottom from r²SCAN to HSE06, which adds 0.17 eV, while those at −2 aren't, in much the same structure. So it may be stable, and its energy and levels aren't settled. Whether a charge more negative than 0 is stable isn't known, since that turns on an energy that this method can't give.", "These numbers aren't settled, and are only for information. With the Fermi level at the valence-band top, the formation energy came out at 2.55 eV at a charge of −1 and 4.62 eV at −2. Counted from the valence-band top, the runs put the level (0/−2) at 2.31 eV.", "With the Fermi level less than 0.16 eV above the valence-band top its energy is below zero, so it would form until it had pushed the Fermi level back.", "At a charge of +1 the hole is no deeper than so loose a carrier can come out too deep, so it may not be localised at all. An electron that might trap itself beside it wasn't sought. Only the nearest neighbours are listed, so longer bonds may be left out. HSE06 often makes so wide a gap too narrow, by a few tenths of an eV or, in the widest, by over 2 eV, so levels may lie further from one edge or both than is given, and one just inside the true gap may be missed. The edges' error also passes into the formation energies of charged states, and of those with a shallow or localised carrier."]}, "run_times": {"this_property": ["Our DFT code, r²SCAN single point (24 atoms, 36 k-points): 23 s on 4 vCPUs (AMD EPYC).", "Our DFT code, HSE06 single point with band energies (24 atoms, 36 k-points, bands at 1 k-point): 4.8 min on 16 vCPUs (AMD EPYC).", "Our DFT code, r²SCAN single point with band energies (24 atoms, 45 k-points, bands at 4 k-points): 35 s on 4 vCPUs (AMD EPYC).", "Our DFT code, r²SCAN DFPT Γ-point phonons, permittivity and Born charges with their ground state (24 atoms, 45 k-points, 288-point k-mesh for the field's response in a reduced basis): 32 min on 16 vCPUs (AMD EPYC).", "pydefect, finite-size charge corrections, 27 runs: 2 to 4 s each on 4 vCPUs (Intel Xeon), summing to 63 s.", "Its runs, timed or not, include those on the perfect crystal, and any on an element, but not those behind its hull of competing phases."]}}